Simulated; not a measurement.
{"formula": "BaSr2AlO4F", "space_group": "I4/mcm", "property": "point defect", "of": {"defect": "F vacancy"}, "method": {"name": "DD-RSH-CAM supercell at one k-point, with the atoms held where r²SCAN left them after a search in PBEsol, and corrected for its size", "program": "VASP 6.6.1, with our DFT code for the band gap and the permittivities, and pydefect 0.10.1 for the correction", "known_error": "Seven anion vacancies' levels were 0.2 eV from measured ones on average."}, "notes": ["Charges from +1 to −1 were calculated, in a supercell of 72 atoms whose images lie 9.8 Å apart. There, at one mean-value k-point, away from Γ, VASP relaxed five defect structures with PBEsol, and then, with r²SCAN, the best at each charge that the defect held. A relaxation stops, often at its first step in the second functional, once it is predicted to gain under 4 meV more in the first or 8 meV in the second, and that gain is counted. One that runs out of steps may have up to 50 meV left. The size correction (after Kumagai and Oba) uses a static permittivity of 12.2 to 13.9 by axis.", "In our tests on nine oxides of Zn, Cd or main-group metals, DD-RSH-CAM's gap was always wider than the measured one, by 0.7 eV on average. So this gap may be too wide, and levels may lie nearer one edge or both than is given.", "The remaining notes are on the crystal's structure and ground state.", "The gap in r²SCAN is typically 20 to 30% too narrow, by our tests."], "values": {"host_band_gap_eV": 7.86, "stable_charges": [1, 0, -1], "transition_levels": [{"charges": "+1/0", "above_valence_band_eV": 4.33, "below_conduction_band_eV": 3.53}, {"charges": "0/-1", "above_valence_band_eV": 5.92, "below_conduction_band_eV": 1.94}]}, "structure": {"cell": {"a": 6.901, "c": 11.206}, "sites": [["Ba", "4a", 0, 0, 0.25], ["Sr", "8h", 0.1688, 0.6688, 0], ["Al", "4b", 0, 0.5, 0.25], ["O", "16l", 0.1385, 0.6385, 0.3535], ["F", "4c", 0, 0, 0]], "relaxed_in": "r²SCAN", "starting_structure": "a calculated one from the Materials Cloud three-dimensional crystals database, as copied in the data set Massive Atomic Diversity"}, "ground_state": {"method": "r²SCAN", "program": "our DFT code", "energy_above_hull_meV_per_atom": 0, "magnetic_order": "none"}, "notes_on_the_results": {"notes": ["VASP then ran DD-RSH-CAM on three of the defect's structures and on the perfect cell, with the atoms held. Those are the states that were stable in r²SCAN or might become so, and the hybrid hasn't tested any other charge. The valence-band top is the perfect cell's highest level, moved by r²SCAN's step from its k-point to the true top, and the gap of 7.9 eV is DD-RSH-CAM's by our DFT code. DD-RSH-CAM's share of exact exchange falls from 100% at short range to 30% at long range, which is the inverse of the crystal's electronic permittivity, and is half way between at 0.3 Å.", "As the Fermi level rises through the gap, the defect's charge goes from +1 to 0, then −1. (+1/0) lies 4.33 eV above the valence-band top and 3.53 eV below the conduction-band bottom. (0/−1) lies 5.92 eV above the valence-band top and 1.94 eV below the conduction-band bottom.", "Counting from the valence-band top, the study from r²SCAN's energies, in HSE06's gap of 6.1 eV, has (+1/0) at 3.20 eV; (0/−1) at 4.77 eV. That puts (+1/0) 2.92 eV and (0/−1) 1.35 eV below HSE06's conduction-band bottom.", "At a charge of +1, its 4 nearest Sr (at first 2.57 Å away) move about 0.1 Å outwards, and its 2 nearest Ba (at first 2.80 Å away) move about 0.1 Å outwards. At a charge of 0, with one unpaired electron and 88% of the atoms' spin on two Ba and four Sr, its 4 nearest Sr (at first 2.57 Å away) move by under 0.05 Å on average, and its 2 nearest Ba (at first 2.80 Å away) move by under 0.05 Å on average. At a charge of −1, its 4 nearest Sr (at first 2.57 Å away) move about 0.05 Å inwards, and its 2 nearest Ba (at first 2.80 Å away) move about 0.05 Å inwards."]}, "run_times": {"this_property": ["Our DFT code, r²SCAN DFPT permittivity and Born charges with their ground state (18 atoms, 32 k-points, further k-points of its own for the field's response): 10 s on 16 vCPUs (AMD EPYC).", "Our DFT code, RPA@r²SCAN dielectric matrix at one q-point with its ground state (18 atoms, 4 k-points, 1,113 empty bands, 150 eV screening cutoff): 29 s on 16 vCPUs (AMD EPYC).", "Our DFT code, DD-RSH-CAM single point (18 atoms, 3×3×3 k-mesh): 29 s on 16 vCPUs (AMD EPYC).", "Our DFT code, DD-RSH-CAM's screened stand-in single point with band energies (18 atoms, 3×3×3 k-mesh, bands at 2 k-points): 48 s on 16 vCPUs (AMD EPYC).", "Our DFT code, r²SCAN single point (18 atoms, 32 k-points): 8 s on 4 vCPUs (AMD EPYC).", "Our DFT code, HSE06 single point with band energies (18 atoms, 3×3×3 k-mesh, bands at 2 k-points): 40 s on 16 vCPUs (AMD EPYC).", "Our DFT code, r²SCAN single point with band energies (18 atoms, 75 k-points, bands at 4 k-points): 9 s on 4 vCPUs (AMD EPYC).", "Our DFT code, r²SCAN DFPT Γ-point phonons, permittivity and Born charges with their ground state (18 atoms, 32 k-points, further k-points of its own for the field's response): 32 s on 16 vCPUs (AMD EPYC).", "pydefect, finite-size charge corrections, 7 runs: 2 to 4 s each on 4 vCPUs, summing to 18 s.", "Its runs, timed or not, include those on the perfect crystal, and the semilocal search for the defect's structures."]}}